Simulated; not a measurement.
{"formula": "LiGeVTe3", "space_group": "P2_1/m", "property": "relaxed structure and formation energy", "method": {"name": "r²SCAN+rVV10", "program": "dft", "known_error": "On layered crystals in our tests, it missed measured formation enthalpies by 0.08 eV per atom and volumes by 1.9% on average. Its competing phases and elements may have used any of our builds. Put on one zero, their energies agreed within 0.13 meV per atom in nine of ten, but about one magnetic run in fifty ended in another state."}, "notes": ["The values with spin–orbit coupling rest on a further run, with no atom moved and the spins started along c. All the others leave it out.", "The hull is built from a list of measured and predicted phases of these elements, in the same method. Most of those were relaxed by a learned potential and then loosely by DFT, which in a few left the potential's cell as it was.", "In our tests the cohesive energies of 22 transition metals missed by 0.4 eV per atom on average, and a compound carries its elements' errors in proportion.", "A label such as Te1 counts that element's sites, in the structure's order.", "Our list of phases has no other structure of this formula, so none was compared.", "Its gap is called direct or indirect in the zone of the magnetic cell, which is twice as large as the crystal's primitive cell and folds its bands.", "r²SCAN+rVV10 can choose the wrong magnetic order, or give one to a crystal that really has none."], "caution": "Some of these results are doubtful; see the notes after them.", "values": {"formation_energy_eV_per_atom": -0.518, "energy_above_hull_meV_per_atom": 62, "cohesive_energy_eV_per_atom": 3.54, "band_gap_eV": 0.27, "gap_is_direct": false, "least_direct_gap_eV": 0.42, "density_g_per_cm3": 5.61, "volume_Å3_per_atom": 25.31, "magnetic_order": "antiferromagnetic", "kind_of_order_is_decided_in_this_method": false, "net_moment_μB_per_formula_unit": 0.0, "formation_energy_with_spin_orbit_eV_per_atom": -0.513, "band_gap_with_spin_orbit_eV": 0.19, "dimensions_of_bonding": 2, "is_polar": false, "nearest_neighbours_Å": {"V–Te": 2.68, "Ge–Te": 2.69, "Li–Te": 2.83}, "neighbours": {"Li": "6 Te at 2.83 to 3.01 Å [LiTe₆ octahedron, angles 83 to 105°]", "Ge": "3 Te (1 at 2.69 and 2 at 2.74 Å) and 2 Ge at 2.91 Å [GeTe₃, with angles of 90 and 95°]", "V": "6 Te at 2.68 to 2.93 Å [VTe₆ octahedron, angles 84 to 100°]", "Te1": "3 V (1 at 2.68 and 2 at 2.77 Å) and 3 Li (2 at 2.96 and 1 at 3.01 Å)", "Te2": "1 Ge at 2.69 Å, 2 V at 2.82 Å and 2 Li at 2.83 Å", "Te3": "2 Ge at 2.74 Å, 1 Li at 2.87 Å and 1 V at 2.93 Å"}, "shortest_distances_of_other_pairs_Å": {"Li–V": 3.38, "V–V": 3.49}, "lowest_mixture_of_other_formulas": [{"formula": "VTe2", "space_group": "Pa-3", "share_of_atoms": 0.5, "formation_energy_eV_per_atom": -0.547, "structure_is_by_analogy": true}, {"formula": "Li2Te", "space_group": "Fm-3m", "share_of_atoms": 0.25, "formation_energy_eV_per_atom": -1.178, "structure_is_from": "the Materials Project"}, {"formula": "GeTe", "space_group": "R-3m", "share_of_atoms": 0.167, "formation_energy_eV_per_atom": -0.069, "structure_is_from": "Alexandria"}, {"formula": "Ge", "share_of_atoms": 0.083}], "energy_above_that_mixture_meV_per_atom": 62}, "structure": {"cell": {"a": 6.827, "b": 4.037, "c": 11.194, "beta": 100.08}, "sites": [["Li", "2e", 0.0588, 0.25, 0.1726], ["Ge", "2e", 0.3856, 0.25, 0.5514], ["V", "2e", 0.5366, 0.25, 0.1293], ["Te", "2e", 0.2317, 0.25, 0.9427], ["Te", "2e", 0.6541, 0.25, 0.7577], ["Te", "2e", 0.8183, 0.25, 0.3587]], "relaxed_in": "r²SCAN+rVV10", "before_relaxation": {"source": "a calculated one from the Open Quantum Materials Database", "space_group": "P2_1/m", "cell": {"a": 6.737, "b": 4.062, "c": 11.296, "beta": 100.71}, "sites": [["Li", "2e", 0.063, 0.25, 0.1661], ["Ge", "2e", 0.3668, 0.25, 0.5462], ["V", "2e", 0.5387, 0.25, 0.1302], ["Te", "2e", 0.2301, 0.25, 0.9427], ["Te", "2e", 0.6438, 0.25, 0.7568], ["Te", "2e", 0.83, 0.25, 0.3572]]}}, "notes_on_the_results": {"notes": ["DFT reaches this structure both by itself and after a learned potential has taken the relaxation's first steps. No distortion of lower symmetry was looked for, except any that an order of spins or orbitals brings, so the crystal may be unstable against one.", "Through its 6 Te, Li shares faces with 2 V, edges with 4 Li, and corners with 4 Ge and 8 V. Through its 3 Te, Ge shares edges with 2 V, and corners with 4 Li and 2 Ge (Ge–Te–Ge 95°). Through its 6 Te, V shares faces with 2 Li, edges with 2 Ge and 4 V, and corners with 8 Li.", "The strongest bonds, judged by their lengths, form layers, and the shortest contact between those is Ge–Ge at 2.91 Å.", "The formation energy is relative to bcc Li, diamond Ge, bcc V and trigonal Te.", "The magnetic order is undecided, since the lowest states are too close to rank with confidence.", "The gap depends on the order: in r²SCAN+rVV10 and on the same k-points, another state, with a net moment of 2.0 μB per formula unit, has a gap that is 0.12 eV narrower.", "Spin–orbit coupling changes the gap by at most a third, and on average narrows the direct gaps by under a third of the least one, so the bands are taken not to be inverted by it. Its band edges weren't searched for again with spin–orbit coupling, so its gap with that may be too wide.", "Calculated moments can open a gap as narrow as this crystal's in one that is really a metal, as r²SCAN's do in TaSe₂, though a real gap may also be wider."]}, "run_times": {"relaxation_and_ground_state": ["The learned potential PET-OMat, first guess at the structure, which DFT may not use (12 atoms): 7 s on 4 vCPUs (AMD EPYC).", "r²SCAN+rVV10 single point, 7 runs (12 atoms): from 12 s (36 k-points, light settings) to 31 s (36 k-points, spin-polarised, light settings) on 4 vCPUs (Intel Xeon), summing to 2.7 min.", "r²SCAN+rVV10 single point, 13 runs (spin-polarised): from 9 s (24 atoms, 18 k-points, light settings) to 32 s (12 atoms, 144 k-points) on 16 vCPUs (Intel Xeon), summing to 3.6 min.", "r²SCAN+rVV10 relaxation, 6 runs (spin-polarised): from 18 s (12 atoms, 36 k-points, 6 steps) to 85 s (24 atoms, 72 k-points, 6 steps) on 16 vCPUs (Intel Xeon), summing to 4.1 min.", "r²SCAN+rVV10 single point with band energies, 5 runs (24 atoms, spin-polarised): from 41 s (72 k-points, bands at 30 k-points) to 2.2 min (72 k-points, bands at 67 k-points) on 16 vCPUs (Intel Xeon), summing to 6.7 min.", "r²SCAN+rVV10+SOC single point with band energies (24 atoms, 20 k-points, bands at 15 k-points): 99 s on 16 vCPUs (Intel Xeon).", "Together these used 4.5 vCPU-hours."]}}